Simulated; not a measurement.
{"formula": "HfO2", "space_group": "P4_2/nmc", "property": "a dopant's or impurity's charge states, levels and formation energy", "of": {"defect": "interstitial P"}, "series": ["Guests between the atoms in HfO2 (P4_2/nmc)", "P between the atoms in different crystals"], "results": {"r²SCAN": {"method": {"name": "r²SCAN supercell at one k-point, searched from several starting structures in PBEsol, corrected for its size, and set against HSE06's band edges", "program": "VASP 6.6.1 for the supercells and the alignment of the band edges, and our DFT code for the host's permittivities, gap in HSE06 and competing phases, with our own scripts for the search, the relaxations and the size correction", "known_error": "As it's run here, against 10 measured levels of interstitials (all in Si or Ge), this method was 0.08 eV off on average, or 7% of the gap (18% at worst), where guessing mid-gap is 27% off. Any that it didn't find in the gap (2) count as at its edge. That passed our mark. The tests of the method as it's run here weren't blind: the calculation, and our rules for which values count, were refined after results on those cases had been seen, though nothing was fitted to them. Formation energies were checked only for 8 interstitial 3d metals in Si, and were 0.43 eV (16%) from measured ones on average, and mostly too low.", "formation_energies": "They are VASP's, and aren't shifted to our DFT code's, since no repeat in that code gave one. Only one of the host's elements is set by our DFT code's formation energy of the host. VASP's PAW files here are lighter, and on 247 binary compounds such files' formation energies differed from our DFT code's by 2% on average, but by up to 0.6 eV an ion in oxides."}, "values": {"stable_charges": null, "transition_levels": null, "formation_energy_with_fermi_level_at_valence_band_top_eV": null, "formation_energy_with_fermi_level_in_mid_gap_eV": null}}, "HSE06": {"method": {"name": "HSE06 supercell at one k-point, with the atoms relaxed from where r²SCAN left them after a search in PBEsol, and corrected for its size", "program": "Our DFT code, after the semilocal runs in VASP 6.6.1, with our own scripts for the search, the relaxations and the size correction", "known_error": "As it's run here, against 9 measured levels of interstitials (all in Si or Ge), this method was 0.13 eV off on average, or 12% of the gap (28% at worst), where guessing mid-gap is 26% off. Any that it didn't find in the gap (2) count as at its edge. That missed our pass mark, since it lacked over a fifth of the levels. It gave no value for 1 more. The tests of the method as it's run here weren't blind: the calculation, and our rules for which values count, were refined after results on those cases had been seen, though nothing was fitted to them."}, "values": {"stable_charges": null, "transition_levels": null}}, "DD-RSH-CAM": {"method": {"name": "DD-RSH-CAM supercell at one k-point, with the atoms relaxed from where r²SCAN left them after a search in PBEsol, and corrected for its size", "program": "Our DFT code, after the semilocal runs in VASP 6.6.1, with our own scripts for the search, the relaxations and the size correction", "known_error": "As it's run here, against 9 measured levels of interstitials (all in Si or Ge), this method was 0.23 eV off on average, or 20% of the gap (54% at worst), and mostly too high, where guessing mid-gap is 26% off. Any that it didn't find in the gap (2) count as at its edge. That missed our pass mark, since it lacked over a fifth of the levels. It gave no value for 1 more. The tests of the method as it's run here weren't blind: the calculation, and our rules for which values count, were refined after results on those cases had been seen, though nothing was fitted to them."}, "values": {"stable_charges": null, "transition_levels": null}}}, "agreement": "No functional gave this defect settled charges or levels, so there are none to compare.", "explaining_quantities": {"about": "These are for the first supercell, and the charges that came out stable, except those whose energy is only an estimate. Each functional relaxes from the last one's structure, and stops once it's predicted to gain under 8 meV more (16 in r²SCAN, after its first step), so distances may be a few hundredths of an Å off its own minimum, or still the last one's. One k-point can split bonds that should be equal, by as much as 6% for a soft centre in a narrow gap, and so a splitting of that size doesn't show a real distortion. A guest's move off its site may be false too. Orbitals are Kohn–Sham ones at the supercell's one k-point, which misses the band edges, and count from that functional's own valence-band top with no correction for the cell's charge, so they aren't transition levels. The nearest atoms needn't all be bonded.", "host_band_edges_on_r²SCAN's_structure_with_the_mean_potentials_aligned": {"r²SCAN": {"valence_band_top_eV": 0.0, "conduction_band_bottom_eV": 5.25}, "HSE06": {"valence_band_top_eV": -0.68, "conduction_band_bottom_eV": 5.68}}, "r²SCAN": {"moments_and_shares": "within VASP's atomic spheres", "by_charge": {"+5": {"is_settled": false, "nearest_atoms_Å": {"O": [1.66, 1.67, 1.73, 1.73, 1.73, 1.74]}, "largest_move_of_a_host_atom_Å": 0.84, "the_cell's_moment_μB": 0, "highest_filled_orbital": {"eV": 0.13, "percent_on_the_guest": 0}, "lowest_empty_orbital": {"eV": 5.04, "percent_on_the_guest": 0}}, "+3": {"is_settled": false, "nearest_atoms_Å": {"O": [1.6, 1.6, 1.62, 2.41]}, "largest_move_of_a_host_atom_Å": 0.64, "the_cell's_moment_μB": 0, "highest_filled_orbital": {"eV": 0.94, "percent_on_the_guest": 27}, "lowest_empty_orbital": {"eV": 5.03, "percent_on_the_guest": 3}}, "-1": {"is_settled": false, "nearest_atoms_Å": {"O": [1.69, 2.52], "Hf": [2.42, 2.45]}, "largest_move_of_a_host_atom_Å": 0.9, "the_cell's_moment_μB": 0, "highest_filled_orbital": {"eV": 2.18, "percent_on_the_guest": 34}, "lowest_empty_orbital": {"eV": 5.04, "percent_on_the_guest": 3}}, "-2": {"is_settled": false, "nearest_atoms_Å": {"O": [1.7, 2.48], "Hf": [2.43, 2.44]}, "largest_move_of_a_host_atom_Å": 0.9, "the_cell's_moment_μB": 1, "moment_on_the_guest_μB": 0.0, "highest_filled_orbital": {"eV": 3.93, "percent_on_the_guest": 2}, "lowest_empty_orbital": {"eV": 4.83, "percent_on_the_guest": 1}}}}, "HSE06": {"moments_and_shares": "Hirshfeld's and Voronoi's, in our DFT code", "by_charge": {"+5": {"is_settled": false, "nearest_atoms_Å": {"O": [1.65, 1.66, 1.71, 1.71, 1.73, 1.74]}, "largest_move_of_a_host_atom_Å": 0.82, "the_cell's_moment_μB": 0, "highest_filled_orbital": {"eV": 0.06, "percent_on_the_guest": 0}, "lowest_empty_orbital": {"eV": 6.15, "percent_on_the_guest": 0}}, "-1": {"is_settled": false, "nearest_atoms_Å": {"O": [1.69, 2.5], "Hf": [2.4, 2.44]}, "largest_move_of_a_host_atom_Å": 0.89, "the_cell's_moment_μB": 0, "highest_filled_orbital": {"eV": 2.43, "percent_on_the_guest": 46}, "lowest_empty_orbital": {"eV": 6.13, "percent_on_the_guest": 14}}, "-2": {"is_settled": false, "nearest_atoms_Å": {"O": [1.69, 2.46], "Hf": [2.42, 2.42]}, "largest_move_of_a_host_atom_Å": 0.89, "the_cell's_moment_μB": 1, "moment_on_the_guest_μB": 0.02, "highest_filled_orbital": {"eV": 4.44, "percent_on_the_guest": 4}, "lowest_empty_orbital": {"eV": 5.93, "percent_on_the_guest": 3}}}}, "DD-RSH-CAM": {"moments_and_shares": "Hirshfeld's and Voronoi's, in our DFT code", "by_charge": {"+5": {"is_settled": false, "nearest_atoms_Å": {"O": [1.64, 1.64, 1.7, 1.7, 1.71, 1.73]}, "largest_move_of_a_host_atom_Å": 0.8, "the_cell's_moment_μB": 0, "highest_filled_orbital": {"eV": 0.09, "percent_on_the_guest": 0}, "lowest_empty_orbital": {"eV": 7.16, "percent_on_the_guest": 0}}, "-1": {"is_settled": false, "nearest_atoms_Å": {"O": [1.67, 2.5], "Hf": [2.4, 2.45]}, "largest_move_of_a_host_atom_Å": 0.89, "the_cell's_moment_μB": 0, "highest_filled_orbital": {"eV": 2.73, "percent_on_the_guest": 47}, "lowest_empty_orbital": {"eV": 7.14, "percent_on_the_guest": 12}}, "-2": {"is_settled": false, "nearest_atoms_Å": {"O": [1.68, 2.47], "Hf": [2.43, 2.43]}, "largest_move_of_a_host_atom_Å": 0.89, "the_cell's_moment_μB": 1, "moment_on_the_guest_μB": 0.02, "highest_filled_orbital": {"eV": 4.78, "percent_on_the_guest": 4}, "lowest_empty_orbital": {"eV": 6.9, "percent_on_the_guest": 3}}}}}, "structure": {"host": {"relaxed_in": "r²SCAN", "relaxed_by": "our DFT code", "origin_choice": 2, "cell": {"a": 3.576, "c": 5.202}, "sites": [["Hf", "2a", 0.75, 0.25, 0.75], ["O", "4d", 0.25, 0.25, 0.0538]], "starting_structure": "a calculated one from the Materials Project"}, "defect_in_r²SCAN": {"supercell_vectors_Å": [[3.576, 7.153, -5.202], [3.576, 7.153, 5.202], [7.153, -3.576, -5.202]], "the_16_nearest_atoms_from_the_guest_by_charge_Å": {"+5, not settled": [["O", -1.66, -0.02, 0.08], ["O", 1.66, 0.03, 0.1], ["O", 0.05, -1.29, 1.14], ["O", -0.06, 1.3, 1.14], ["O", 0.0, -1.22, -1.23], ["O", 0.0, 1.22, -1.24], ["Hf", -0.01, 0.01, 2.72], ["Hf", -1.98, 1.86, -0.82], ["Hf", 2.01, -1.82, -0.84], ["Hf", -2.0, -1.86, -0.88], ["Hf", 1.99, 1.89, -0.86], ["O", 1.91, -0.02, -2.39], ["O", -1.9, -0.03, -2.42], ["Hf", 0.0, 0.0, -3.33], ["O", -1.96, -0.2, 2.97], ["O", 1.95, 0.11, 3.02]], "+3, not settled": [["O", 0.95, 0.29, 1.25], ["O", -0.26, -1.56, 0.26], ["O", 1.21, 0.01, -1.08], ["O", -1.98, 0.27, 1.35], ["O", -0.18, 2.42, 0.42], ["Hf", -1.94, 1.74, -0.35], ["Hf", 1.7, -2.02, -0.52], ["Hf", 1.62, 2.17, -0.48], ["O", -2.38, 0.04, -1.43], ["O", -0.26, 1.86, -2.06], ["Hf", -0.47, 0.17, 2.78], ["O", -0.44, -1.73, -2.23], ["Hf", -2.24, -1.86, -0.63], ["Hf", -0.35, 0.09, -3.19], ["O", 3.21, -1.35, 0.57], ["O", -0.27, -1.77, 3.11]], "-1, not settled": [["O", 1.51, 0.73, 0.15], ["Hf", 1.02, -2.01, -0.88], ["Hf", -1.17, 0.14, 2.15], ["O", -1.57, -1.66, 1.06], ["Hf", 0.83, 2.14, -1.12], ["O", -1.43, 2.03, 1.07], ["O", 0.87, 0.48, -2.56], ["O", -0.97, -2.02, -1.6], ["O", 0.82, 0.12, 2.76], ["O", -3.02, 0.26, 0.27], ["O", -1.06, 2.29, -1.79], ["O", 2.52, -1.67, 0.69], ["Hf", 2.64, 0.22, 1.81], ["Hf", -2.77, -1.58, -0.67], ["O", -2.58, 0.15, -2.22], ["Hf", -2.69, 2.04, -0.65]], "-2, not settled": [["O", 1.5, 0.79, 0.08], ["Hf", 1.0, -1.97, -1.0], ["Hf", -1.18, 0.26, 2.12], ["O", -1.69, -1.52, 0.98], ["Hf", 0.78, 2.18, -1.19], ["O", 0.81, 0.47, -2.58], ["O", -1.03, -1.9, -1.75], ["O", -1.53, 2.14, 1.04], ["O", 0.81, 0.26, 2.74], ["O", 2.5, -1.59, 0.63], ["O", -3.11, 0.39, 0.11], ["O", -1.12, 2.33, -1.82], ["Hf", 2.63, 0.31, 1.76], ["Hf", -2.8, -1.46, -0.76], ["O", 0.32, -3.45, 0.17], ["O", -2.64, 0.17, -2.35]]}}}, "notes": {"on all the methods": ["Charges from +5 to −3 were calculated, in a supercell of 60 atoms whose images lie 9.5 Å apart. There, at one mean-value k-point, away from Γ, VASP relaxed 29 defect structures with PBEsol, and then, with r²SCAN, the best at each charge that the defect held. A relaxation stops, often at its first step in the second functional, once it is predicted to gain under 4 meV more in the first or 8 meV in the second (16 after its first step), and that gain is counted. One that runs out of steps may have up to 50 meV left. The size correction (after Kumagai and Oba) uses a static permittivity of 17 to 175 by axis.", "Only its likeliest places were calculated, so a lower one may have been missed.", "A guest that takes a host atom's site, and leaves that atom between the others, can count as this defect too, but the search often misses such forms. The values aren't compared with those of the two as separate defects, which may cost less.", "Only the nearest neighbours are listed, so longer bonds may be left out.", "Every value leaves out spin–orbit coupling, which in r²SCAN hardly changes the host's gap.", "The host was relaxed with its symmetry kept. On a coarser k-mesh that both codes took, VASP's gap with the supercell's PAW files differs from our DFT code's in HSE06 by −0.059 eV (−0.9%), and in DD-RSH-CAM by −0.156 eV (−2.1%). The conduction-band bottom is set by our DFT code's gap, so depths below it from VASP's cells would change by as much against VASP's own.", "DD-RSH-CAM's share of exact exchange comes from the electronic permittivity in r²SCAN, and wasn't made self-consistent. Fitted to the screening in the random-phase approximation on r²SCAN's bands, its inverse range is 1.53 Å⁻¹.", "The search can miss a lower structure. In the quickest 59 settled defects of a random sample, twelve further random starting structures at each charge that they held lowered the least energy at some Fermi level by over 0.1 eV in 8, in r²SCAN's first supercell, and by up to 1.3 eV (26% of that gap). This record's search had no such random structures.", "To scale any error here, 0.1 eV is 1.6% of this crystal's gap in HSE06. The tests and other runs of ours that the methods' notes cite mostly used earlier builds of the programs."], "on r²SCAN": ["The band edges are HSE06's, by our DFT code, 6.4 eV apart, with the top placed by VASP. Aligned by the mean electrostatic potential, HSE06's valence-band top lies 0.68 eV below r²SCAN's, and its conduction-band bottom 0.43 eV above r²SCAN's, whose gap is 5.25 eV with the supercell's settings. Unless it is said below, a deep level stays put while those edges move, so its depth changes by that edge's shift.", "The defect's levels aren't settled, since at a charge of +4, +3, +1, −1 and −3 a rearrangement reached the far half of the cell. Started from the same rearrangement, the perfect supercell gains nothing that matters in PBEsol, so the rearrangement is the defect's own, and reaches too far for this cell.", "The study goes on without counting those runs of the defect, so none of the numbers below is settled. That leaves no calculated state at a charge of −3, though one there may be stable. It may lie far lower, so any formation energy below may be far too high, and any charge beyond those that were calculated is a guess. As the Fermi level rises through the gap, the defect's charge goes from +5 to +3, then −1, then −2. (+5/+3) lies 3.78 eV above the valence-band top and 2.59 eV below the conduction-band bottom. It takes more than one electron at once (negative U), and there the charge +4 lies 1.42 eV higher. (+3/−1) lies 3.80 eV above the valence-band top and 2.56 eV below the conduction-band bottom. It takes more than one electron at once (negative U), and there the charge +2 lies 1.07 eV higher, +1 lies 0.25 eV higher and 0 lies 0.52 eV higher. (−1/−2) lies 5.31 eV above the valence-band top and 1.06 eV below the conduction-band bottom.", "At a charge of −2, with one unpaired electron and 61% of the atoms' spin on two Hf, it has 1 O at 1.70 Å, and 2 O atoms have moved 0.7 to 0.9 Å away from it. At a charge of −1, it has 1 O at 1.69 Å, and one O atom has moved 0.9 Å away from it. At a charge of +3, it has 3 O at 1.61 Å. At a charge of +5, it has 6 O at 1.66 to 1.74 Å, and one Hf atom has moved 0.8 Å away from it.", "Formation energy, not settled: 3.42 eV with the Fermi level in mid-gap (−12.50 eV at the valence-band top and 2.85 eV at the conduction-band bottom), under the conditions of growth that favour the defect most, with a chemical potential, counted from the element at 0 K, of 0.00 eV for P, in equilibrium with elemental P. Where the energy is below zero, the defect would form until it had moved the Fermi level.", "At a charge of −2 the defect can capture a hole from the valence-band top, which frees 5.31 eV. Its luminescence isn't settled, since its levels aren't, so these numbers are only for information. The atoms then move, by 4.8 amu^½ Å in mass-weighted distance, and give 1.00 eV to phonons, so the emission peaks at 4.31 eV. Of that relaxation, 0.32 eV is the correction for the cell's size, mostly for the ions' polarisation beyond it. The motion and its forces are only those within the cell. By the forces that set off that motion, the phonons' mean energy is 54 meV, and so the Huang–Rhys factor is 18. That makes the band 0.55 eV wide at half its height in the cold, and 0.62 eV at 300 K. The two states' parabolas cross 4.7 eV up, which is the classical barrier to capture without light. Any error in HSE06's gap passes into these energies.", "At a charge of +4, +3, +1, −1 and −3 at least one starting structure didn't settle, or moved atoms too far out for this cell, and is left out. At a charge of +5 the correction for the cell's size is 1.9 eV. It takes the charge as a point, and hasn't been tested here at so high a charge, so what rests on that state is less sure than usual.", "These further numbers aren't settled. States at a charge of +4, +3, +1, −1 and −3 aren't counted, since a rearrangement reached the far half of the cell. If they are counted, then by r²SCAN's own states, at +5, +4, +3, +2, +1, 0, −1, −2 and −3, (+5/+3) lies 3.07 eV below the conduction-band bottom, (+3/−1) lies 2.37 eV below the conduction-band bottom, (−1/−3) lies 2.26 eV below the conduction-band bottom, the uncounted state at a charge of +4 misses being stable by 1.31 eV and the uncounted state at a charge of +1 misses being stable by 0.37 eV.", "The chemical potentials rest on energies at 0 K in r²SCAN, by our DFT code, of the elements, the host and any competing phases, each relaxed within its symmetry and searched for lower magnetic states in small cells. Those phases were picked from lists of known and predicted crystals by earlier calculations and learned potentials' estimates, so one may have been missed. Unmeasured cells that seem to be only the host with a little of the guest weren't counted."], "on HSE06": ["The defect's levels aren't settled, since at a charge of +4, +3, +1, −1 and −3 a rearrangement reached the far half of the cell. Started from the same rearrangement, the perfect supercell gains nothing that matters in PBEsol, so the rearrangement is the defect's own, and reaches too far for this cell. The study goes on without counting those runs of the defect, so none of the numbers below is settled. That leaves no calculated state at a charge of −3, though one there may be stable. It may lie far lower, so any formation energy below may be far too high, and any charge beyond those that were calculated is a guess.", "Our DFT code then relaxed the perfect cell and 13 of the defect's structures in HSE06, on the same lattice. The perfect cell's atoms moved by up to 0.02 Å, which gained 0.04 eV, and the defect's structures were given the same moves beforehand. The valence-band top and the gap of 6.33 eV are HSE06's by our DFT code for the crystal's own cell, whose atoms were relaxed likewise, but on a k-mesh and with its symmetry kept. That narrowed the gap by 0.03 eV.", "At each structure's end our DFT code searched for a lower electronic state, with the net spin free. The atoms were held in that search, so it can miss a state that is lower only once they have moved. For the states that count it found none more than 0.03 eV lower.", "As the Fermi level rises through the gap, the defect's charge goes from +5 to −1, then −2. (+5/−1) lies 3.97 eV above the valence-band top and 2.37 eV below the conduction-band bottom. It takes more than one electron at once (negative U), and there the charge +4 lies 1.34 eV higher, +3 lies 0.05 eV higher, +2 lies 1.17 eV higher, +1 lies 0.22 eV higher and 0 lies 0.66 eV higher. (−1/−2) lies 5.41 eV above the valence-band top and 0.93 eV below the conduction-band bottom.", "Counting from the valence-band top, the study from r²SCAN's energies, in HSE06's gap of 6.37 eV on r²SCAN's structure, has (+5/+3) at 3.78 eV; (+3/−1) at 3.80 eV; (−1/−2) at 5.31 eV.", "At a charge of −2, with one unpaired electron and 51% of the atoms' spin on two Hf, it has 1 O at 1.69 Å, and 2 O atoms have moved 0.7 to 0.9 Å away from it. At a charge of −1, it has 1 O at 1.69 Å, and one O atom has moved 0.9 Å away from it. At a charge of +5, it has 6 O at 1.65 to 1.74 Å, and one Hf atom has moved 0.8 Å away from it.", "The defect's own relaxation in HSE06 gained 0.05 eV at +5, 0.06 eV at +4, 0.05 eV at +3, 0.04 eV at +2, 0.05 eV at +1, 0.06 eV at 0, 0.06 eV at −1 and 0.06 eV at −2.", "At a charge of −2 the defect can capture a hole from the valence-band top, which frees 5.41 eV. Its luminescence isn't settled, since its levels aren't, so these numbers are only for information. The atoms then move, by 5.0 amu^½ Å in mass-weighted distance, and give 1.03 eV to phonons, so the emission peaks at 4.37 eV. Of that relaxation, 0.32 eV is the correction for the cell's size, mostly for the ions' polarisation beyond it. The motion and its forces are only those within the cell. By the forces that set off that motion, the phonons' mean energy is 55 meV, and so the Huang–Rhys factor is 19. That makes the band 0.56 eV wide at half its height in the cold, and 0.63 eV at 300 K. The two states' parabolas cross 4.6 eV up, which is the classical barrier to capture without light. Any error in HSE06's gap passes into these energies.", "At a charge of +4, +3, +1, −1 and −3 at least one starting structure didn't settle, or moved atoms too far out for this cell, and is left out. At a charge of +5 the correction for the cell's size is 0.4 eV. It takes the charge as a point, and hasn't been tested here at so high a charge, so what rests on that state is less sure than usual.", "These further numbers aren't settled. States at a charge of +4, +3, +1, −1 and −3 aren't counted, since a rearrangement reached the far half of the cell before the hybrid's own relaxation. If they are counted, then by HSE06's own states, at +5, +4, +3, +2, +1, 0, −1, −2 and −3, (+5/+3) lies 2.80 eV below the conduction-band bottom, (+3/−1) lies 2.21 eV below the conduction-band bottom, (−1/−3) lies 2.13 eV below the conduction-band bottom, the uncounted state at a charge of +4 misses being stable by 1.40 eV and the uncounted state at a charge of +1 misses being stable by 0.38 eV."], "on DD-RSH-CAM": ["The defect's levels aren't settled, since at a charge of +4, +3, +1, −1 and −3 a rearrangement reached the far half of the cell. Started from the same rearrangement, the perfect supercell gains nothing that matters in PBEsol, so the rearrangement is the defect's own, and reaches too far for this cell. The study goes on without counting those runs of the defect, so none of the numbers below is settled. That leaves no calculated state at a charge of −3, though one there may be stable. It may lie far lower, so any formation energy below may be far too high, and any charge beyond those that were calculated is a guess.", "Our DFT code then relaxed the perfect cell and 13 of the defect's structures in DD-RSH-CAM, on the same lattice. The perfect cell's atoms moved by up to 0.02 Å, which gained 0.02 eV, and the defect's structures were given the same moves beforehand. The valence-band top and the gap of 7.35 eV are DD-RSH-CAM's by our DFT code for the crystal's own cell, whose atoms were relaxed likewise, but on a k-mesh and with its symmetry kept. That narrowed the gap by 0.01 eV. DD-RSH-CAM's share of exact exchange falls from 100% at short range to 21% at long range, which is the inverse of the crystal's electronic permittivity, and is half way between at 0.3 Å. Where a band edge is made of d levels whose shell isn't full, DD-RSH-CAM's gap can be far too wide: by 1 to 3 eV in the monoxides from MnO to NiO (Liu et al., 2020, J. Phys.: Condens. Matter 32, 015502). In our tests it is 0.7 eV too wide in TiO₂, whose shell is empty, and in LiCoO₂, whose cobalt has no moment, it is 6.5 eV where HSE06 gives 4.2.", "At each structure's end our DFT code searched for a lower electronic state, with the net spin free. The atoms were held in that search, so it can miss a state that is lower only once they have moved. For the states that count it found none more than 0.03 eV lower.", "As the Fermi level rises through the gap, the defect's charge goes from +5 to −1, then −2. (+5/−1) lies 4.65 eV above the valence-band top and 2.70 eV below the conduction-band bottom. It takes more than one electron at once (negative U), and there the charge +4 lies 1.30 eV higher, +3 lies 0.12 eV higher, +2 lies 1.33 eV higher, +1 lies 0.34 eV higher and 0 lies 0.74 eV higher. (−1/−2) lies 6.09 eV above the valence-band top and 1.26 eV below the conduction-band bottom.", "Counting from the valence-band top, the study from r²SCAN's energies, in HSE06's gap of 6.4 eV, has (+5/+3) at 3.78 eV; (+3/−1) at 3.80 eV; (−1/−2) at 5.31 eV. That puts (+5/+3) 2.59 eV, (+3/−1) 2.56 eV and (−1/−2) 1.06 eV below HSE06's conduction-band bottom.", "At a charge of −2, with one unpaired electron and 51% of the atoms' spin on two Hf, it has 1 O at 1.68 Å, and 2 O atoms have moved 0.7 to 0.9 Å away from it. At a charge of −1, it has 1 O at 1.67 Å, and one O atom has moved 0.9 Å away from it. At a charge of +5, it has 6 O at 1.64 to 1.73 Å, and one Hf atom has moved 0.8 Å away from it.", "The defect's own relaxation in DD-RSH-CAM gained 0.09 eV at +5, 0.10 eV at +4, 0.06 eV at +3, 0.05 eV at +2, 0.05 eV at +1, 0.05 eV at 0, 0.05 eV at −1 and 0.05 eV at −2.", "At a charge of −2 the defect can capture a hole from the valence-band top, which frees 6.09 eV. Its luminescence isn't settled, since its levels aren't, so these numbers are only for information. The atoms then move, by 4.9 amu^½ Å in mass-weighted distance, and give 1.09 eV to phonons, so the emission peaks at 5.00 eV. Of that relaxation, 0.32 eV is the correction for the cell's size, mostly for the ions' polarisation beyond it. The motion and its forces are only those within the cell. By the forces that set off that motion, the phonons' mean energy is 56 meV, and so the Huang–Rhys factor is 19. That makes the band 0.58 eV wide at half its height in the cold, and 0.65 eV at 300 K. The two states' parabolas cross 5.7 eV up, which is the classical barrier to capture without light. Any error in DD-RSH-CAM's gap passes into these energies.", "At a charge of +4, +3, +1, −1 and −3 at least one starting structure didn't settle, or moved atoms too far out for this cell, and is left out. At a charge of +5 the correction for the cell's size is 0.4 eV. It takes the charge as a point, and hasn't been tested here at so high a charge, so what rests on that state is less sure than usual.", "These further numbers aren't settled. States at a charge of +4, +3, +1, −1 and −3 aren't counted, since a rearrangement reached the far half of the cell before the hybrid's own relaxation. If they are counted, then by DD-RSH-CAM's own states, at +5, +4, +3, +2, +1, 0, −1, −2 and −3, (+5/+3) lies 3.09 eV below the conduction-band bottom, (+3/−1) lies 2.52 eV below the conduction-band bottom, (−1/−3) lies 2.49 eV below the conduction-band bottom, the uncounted state at a charge of +4 misses being stable by 1.49 eV and the uncounted state at a charge of +1 misses being stable by 0.43 eV."]}, "run_times": ["HSE06 single point, with a search for lower states, in our DFT code, 2 runs (60 to 61 atoms): 117 to 285 s each on 8 vCPUs (AMD EPYC).", "HSE06 relaxation, with a search for lower states, in our DFT code, 14 runs (60 to 61 atoms): 189 to 1,663 s each on 8 vCPUs (AMD EPYC, Intel Xeon).", "HSE06 band edges of the host in our DFT code (6 atoms): 10 s on 16 vCPUs (AMD EPYC).", "HSE06 relaxation of the host's own cell in our DFT code (6 atoms): 26 s on 8 vCPUs (Intel Xeon).", "HSE06 band edges of the host in our DFT code (6 atoms): 33 s on 8 vCPUs (Intel Xeon).", "DD-RSH-CAM single point, with a search for lower states, in our DFT code, 2 runs (60 to 61 atoms): 411 to 470 s each on 8 vCPUs (AMD EPYC, Intel Xeon).", "DD-RSH-CAM relaxation, with a search for lower states, in our DFT code, 14 runs (60 to 61 atoms): 292 to 3,952 s each on 8 vCPUs (AMD EPYC, Intel Xeon).", "DD-RSH-CAM band edges of the host in our DFT code (6 atoms): 11 s on 16 vCPUs (AMD EPYC).", "DD-RSH-CAM relaxation of the host's own cell in our DFT code (6 atoms): 35 s on 8 vCPUs (AMD EPYC).", "DD-RSH-CAM band edges of the host in our DFT code (6 atoms): 24 s on 8 vCPUs (AMD EPYC)."]}